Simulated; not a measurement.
{"material": "amorphous SiO₂/largely crystalline HfO₂ with an oxide layer of 75% Te and 25% La", "family": "dipole layers between amorphous silica and largely crystalline hafnia", "design": {"dopant": "Te", "codopant": "La", "share": 25}, "added_cations_1e14_per_cm2": {"La": 1.81, "Te": 5.44}, "method": "Learned potentials made this structure. NEP89 quenched the two films, and PET-MAD relaxed them, and then, with every mass set to 25 u, melted the middle of the stack at 5000 K, held it at 3200 K for 4.5 ps, cooled it to 1400 K in 9 ps and then to 100 K, and relaxed it. r²SCAN at 500 eV (PAW, Γ point, dipole correction) then relaxed it for up to 12 steps, towards 0.12 eV/Å. Atoms tagged 0 stayed where the potentials put them, and those tagged 2 moved as one body. The undoped stacks' and crystalline oxides' values were calculated beforehand in the DFT code, with the same PAW files. A threshold shift is the vacuum step of a blank, which is the same stack with a layer of HfO₂, less this stack's.", "check_against_measurements": "This method missed its check: for six elements, differences between mean shifts were 0.32 V off, where 0.25 was allowed and predicting no change gives 0.44. That supports a large change's direction, and not its size. The other quantities are unchecked. No measured shift was compared for Te.", "limits": "There is no silicon channel, gate metal or fixed charge, and the layer was put at the interface by hand. The potentials have no explicit long-range electrostatics. PET-MAD's energies favour large dipoles more than r²SCAN's do, so it probably exaggerates differences between layers. The slab's free faces can set its gap. The melt's height is fixed by an assumed volume for each oxide, which the added thickness mostly repeats.", "note": "This is one small glass. Its step scatters from glass to glass by 0.6 to 1.2 V, depending on the layer, so only the mean of many is a prediction. A state's shares are as the DFT code divides it among the atoms, and another division would give other shares.", "zero_of_the_shifts": "The blank only adds HfO₂ to HfO₂, which should shift nothing, yet its vacuum step lies 0.26 ± 0.05 V from that of the stack with no layer, for an unknown cause. So the zero of these shifts is unsure by about that much, and those from the blank were mostly more negative than the measured ones.", "threshold_shift_of_all_cells_V": {"mean": -0.716, "standard_error": 0.081, "cells": 128, "mean_from_the_stack_with_no_layer": -0.451}, "r2SCAN": {"vacuum_step_hafnia_less_silica_eV": -0.586, "slab_gap_eV": 3.001, "highest_filled_state_shares": {"Si": 0.0, "O": 0.94, "Hf": 0.06, "Te": 0.0, "La": 0.0}, "lowest_empty_state_shares": {"Si": 0.0, "O": 0.43, "Hf": 0.02, "Te": 0.52, "La": 0.03}, "threshold_shift_V": -0.574, "largest_force_left_eV_per_angstrom": 0.097, "dopants": {"La": {"effective_coordination_number": 5.68, "oxygen_bond_angstrom": 2.436, "share_of_its_oxygens_on_Si": 0.08, "share_of_its_oxygens_on_Hf": 0.54}, "Te": {"effective_coordination_number": 3.04, "oxygen_bond_angstrom": 1.894, "share_of_its_oxygens_on_Si": 0.06, "share_of_its_oxygens_on_Hf": 0.53}}, "Si_O_Si_bridges": 48, "oxygens_on_one_Si": 1, "O_O_bonds": 0}, "structure_from_the_learned_potentials": {"cell_angstrom": [10.5, 10.5, 30.0], "elements": "Si Si O O Si O Si O Si Si O O O O O O Si O O Si O O Si O O O O O Si O O O O Si O O Si Si O O Si O Si Si O O Si Si O O O O O O Si O O O O O O O Si O O Si O Si Si O O Si O O O O O O Hf O Hf O O O Hf O O O O O O O Hf O O Hf O O O Hf O Hf Hf Hf Hf O Hf O Hf Hf O Hf O O O O O Hf O O Hf Hf O O Hf Hf O O O O O O O O O Hf Hf O O O Hf O Hf Hf Te O O O O Te O Te O La O Te O O O La O O O Te O Te O", "tags": "01010000111000011101111001001111111001100001110001010110001110011110111022211112211121111122122211112122122121122121211221212111121112221121111211111111111111111111111", "positions_angstrom": [[4.026, 0.804, 6.009], [8.01, 3.716, 11.697], [7.85, 9.579, 5.162], [7.725, 6.661, 9.786], [6.425, 9.243, 5.92], [7.815, 1.216, 8.376], [9.622, 6.257, 5.838], [5.628, 2.714, 8.656], [4.774, 7.784, 10.657], [2.707, 2.588, 10.349], [1.217, 5.482, 11.554], [0.784, 2.546, 5.318], [5.471, 4.987, 5.369], [0.204, 5.222, 5.137], [9.85, 6.064, 7.456], [5.324, 7.611, 9.142], [6.918, 2.086, 9.43], [1.812, 10.067, 9.538], [6.724, 6.075, 7.43], [6.385, 6.404, 8.922], [10.379, 4.398, 9.593], [3.561, 3.915, 10.049], [0.392, 4.142, 11.119], [9.876, 7.841, 5.491], [8.093, 5.905, 5.328], [4.466, 9.348, 10.841], [2.8, 4.302, 5.257], [1.184, 4.244, 7.33], [7.496, 6.784, 11.388], [6.401, 1.15, 10.633], [1.537, 6.299, 9.055], [2.169, 2.081, 8.934], [7.235, 2.584, 12.614], [4.727, 4.03, 8.932], [5.684, 5.124, 9.599], [3.598, 0.368, 7.542], [8.024, 10.09, 8.286], [1.89, 6.631, 10.611], [6.049, 7.835, 15.032], [4.524, 2.376, 5.852], [1.084, 0.961, 5.621], [5.212, 10.276, 5.536], [9.383, 9.387, 5.732], [8.765, 9.472, 11.335], [9.611, 3.741, 12.017], [3.708, 1.494, 10.939], [1.238, 4.073, 5.718], [2.177, 0.593, 8.331], [4.113, 4.438, 7.51], [5.191, 0.492, 12.756], [6.049, 7.687, 5.522], [3.476, 6.838, 10.896], [2.629, 0.649, 5.14], [5.971, 7.32, 11.678], [6.688, 1.038, 12.262], [6.734, 9.429, 7.522], [9.28, 9.691, 7.338], [1.032, 0.646, 7.208], [7.774, 3.285, 10.144], [1.443, 2.916, 11.292], [1.217, 8.014, 11.057], [10.432, 10.447, 5.039], [4.257, 4.004, 5.952], [7.878, 10.432, 12.28], [7.583, 5.276, 12.03], [1.311, 9.613, 11.028], [8.263, 9.516, 9.783], [0.467, 5.274, 8.35], [3.979, 0.114, 11.712], [10.295, 10.048, 11.396], [2.426, 10.163, 12.128], [6.55, 6.152, 5.835], [5.451, 9.784, 24.149], [7.917, 8.365, 22.806], [2.902, 9.908, 24.262], [6.342, 4.582, 18.251], [0.806, 3.897, 18.144], [0.198, 1.24, 22.263], [2.653, 2.937, 18.809], [10.425, 9.936, 24.305], [9.753, 1.361, 23.952], [6.724, 8.37, 18.555], [0.19, 8.215, 22.247], [8.917, 4.974, 19.081], [9.52, 4.699, 23.819], [0.938, 6.422, 20.566], [9.758, 9.801, 14.748], [9.017, 7.653, 19.347], [8.088, 6.604, 16.667], [0.188, 4.717, 22.198], [3.013, 6.565, 24.19], [7.941, 4.513, 22.635], [5.25, 1.435, 20.069], [0.517, 3.024, 24.099], [8.386, 6.391, 24.28], [6.673, 9.969, 22.579], [4.057, 10.242, 20.391], [3.52, 6.819, 16.401], [5.267, 5.066, 22.15], [2.79, 6.629, 18.28], [5.481, 1.309, 22.343], [5.136, 8.614, 19.85], [4.156, 8.247, 23.7], [1.846, 3.02, 22.573], [8.293, 9.692, 19.019], [2.669, 8.274, 22.286], [1.558, 9.971, 22.656], [6.529, 3.135, 20.445], [4.208, 1.061, 23.953], [10.424, 1.162, 20.132], [9.419, 2.952, 20.461], [9.578, 8.04, 23.857], [0.326, 6.451, 24.161], [4.698, 6.695, 19.371], [2.747, 4.812, 22.345], [6.286, 1.928, 18.163], [5.734, 1.751, 24.961], [5.078, 4.79, 20.178], [1.395, 10.127, 20.602], [8.604, 2.971, 24.661], [6.882, 6.339, 22.762], [0.144, 4.612, 20.082], [7.992, 0.881, 23.231], [0.755, 2.257, 15.82], [4.276, 4.948, 23.854], [7.546, 6.456, 18.779], [10.391, 9.487, 18.404], [2.326, 8.242, 19.346], [1.891, 9.814, 16.738], [3.432, 3.025, 24.023], [3.853, 1.338, 18.514], [3.012, 4.938, 19.319], [1.41, 3.009, 20.544], [5.505, 6.777, 24.136], [2.686, 1.156, 22.431], [1.64, 6.475, 22.592], [7.978, 3.063, 19.038], [5.394, 8.291, 21.976], [5.964, 4.304, 24.641], [4.031, 3.006, 20.394], [2.61, 10.219, 18.792], [9.383, 9.923, 20.699], [0.332, 8.344, 20.062], [6.794, 2.818, 23.721], [2.311, 0.224, 15.159], [7.02, 0.623, 14.672], [6.863, 6.199, 20.626], [8.559, 7.92, 11.878], [3.892, 3.698, 17.203], [10.459, 3.816, 16.417], [8.771, 1.179, 18.866], [8.708, 0.639, 15.522], [6.648, 10.21, 20.4], [5.563, 9.803, 16.228], [1.327, 1.338, 18.659], [3.108, 7.215, 14.622], [3.899, 1.032, 15.637], [1.277, 7.394, 14.727], [3.541, 9.117, 14.649], [10.307, 8.138, 16.488], [0.896, 6.643, 17.757], [4.302, 9.2, 18.039], [8.036, 9.885, 16.872], [5.662, 3.357, 16.788], [5.811, 5.104, 15.555], [7.126, 6.335, 15.042], [8.731, 3.259, 16.972]]}, "structure_after_r2SCAN": {"cell_angstrom": [10.5, 10.5, 30.0], "elements": "Si Si O O Si O Si O Si Si O O O O O O Si O O Si O O Si O O O O O Si O O O O Si O O Si Si O O Si O Si Si O O Si Si O O O O O O Si O O O O O O O Si O O Si O Si Si O O Si O O O O O O Hf O Hf O O O Hf O O O O O O O Hf O O Hf O O O Hf O Hf Hf Hf Hf O Hf O Hf Hf O Hf O O O O O Hf O O Hf Hf O O Hf Hf O O O O O O O O O Hf Hf O O O Hf O Hf Hf Te O O O O Te O Te O La O Te O O O La O O O Te O Te O", "tags": "01010000111000011101111001001111111001100001110001010110001110011110111022211112211121111122122211112122122121122121211221212111121112221121111211111111111111111111111", "positions_angstrom": [[4.026, 0.804, 6.009], [8.025, 3.784, 11.65], [7.85, 9.579, 5.162], [7.73, 6.685, 9.766], [6.425, 9.243, 5.92], [7.815, 1.216, 8.376], [9.622, 6.257, 5.838], [5.628, 2.714, 8.656], [4.777, 7.809, 10.631], [2.69, 2.602, 10.322], [1.247, 5.495, 11.546], [0.784, 2.546, 5.318], [5.471, 4.987, 5.369], [0.204, 5.222, 5.137], [9.85, 6.064, 7.456], [5.328, 7.62, 9.12], [6.92, 2.087, 9.475], [1.799, 10.042, 9.5], [6.724, 6.075, 7.43], [6.386, 6.409, 8.921], [10.4, 4.401, 9.593], [3.544, 3.925, 10.026], [0.411, 4.16, 11.121], [9.876, 7.841, 5.491], [8.093, 5.905, 5.328], [4.445, 9.364, 10.801], [2.8, 4.302, 5.257], [1.184, 4.244, 7.33], [7.516, 6.83, 11.367], [6.429, 1.228, 10.739], [1.536, 6.309, 9.04], [2.132, 2.085, 8.919], [7.264, 2.71, 12.594], [4.734, 4.028, 8.932], [5.674, 5.138, 9.599], [3.598, 0.368, 7.542], [8.024, 10.09, 8.286], [1.9, 6.644, 10.594], [5.538, 8.65, 14.832], [4.524, 2.376, 5.852], [1.084, 0.961, 5.621], [5.212, 10.276, 5.536], [9.383, 9.387, 5.732], [8.735, 9.517, 11.323], [9.622, 3.789, 12.002], [3.68, 1.489, 10.869], [1.238, 4.073, 5.718], [2.177, 0.593, 8.331], [4.113, 4.438, 7.51], [5.095, 0.521, 12.735], [6.049, 7.687, 5.522], [3.483, 6.861, 10.871], [2.629, 0.649, 5.14], [5.985, 7.368, 11.654], [6.679, 1.097, 12.46], [6.734, 9.429, 7.522], [9.28, 9.691, 7.338], [1.032, 0.646, 7.208], [7.793, 3.337, 10.1], [1.449, 2.922, 11.297], [1.205, 8.016, 11.049], [10.432, 10.447, 5.039], [4.257, 4.004, 5.952], [7.854, 10.436, 12.289], [7.619, 5.343, 12.013], [1.282, 9.615, 10.989], [8.232, 9.51, 9.776], [0.467, 5.274, 8.35], [3.952, 0.13, 11.667], [10.274, 10.073, 11.345], [2.393, 10.171, 12.074], [6.55, 6.152, 5.835], [4.969, 10.806, 24.034], [7.435, 9.387, 22.692], [2.419, 10.929, 24.148], [5.826, 5.582, 18.133], [0.282, 4.85, 18.041], [-0.288, 2.255, 22.151], [2.162, 3.931, 18.69], [9.942, 10.957, 24.191], [9.271, 2.383, 23.838], [6.263, 9.404, 18.36], [-0.297, 9.234, 22.135], [8.431, 5.994, 18.982], [9.038, 5.72, 23.705], [0.433, 7.444, 20.438], [9.614, 10.926, 14.763], [8.551, 8.66, 19.155], [7.59, 7.601, 16.494], [-0.288, 5.742, 22.084], [2.53, 7.587, 24.075], [7.459, 5.535, 22.521], [4.756, 2.44, 19.977], [0.034, 4.046, 23.984], [7.904, 7.412, 24.166], [6.19, 10.991, 22.465], [3.585, 11.205, 20.269], [3.095, 7.736, 16.258], [4.794, 6.09, 22.031], [2.339, 7.634, 18.138], [4.998, 2.33, 22.229], [4.718, 9.621, 19.745], [3.674, 9.269, 23.586], [1.364, 4.042, 22.459], [7.842, 10.738, 18.849], [2.186, 9.296, 22.172], [1.075, 10.992, 22.541], [6.042, 4.158, 20.353], [3.726, 2.083, 23.838], [9.956, 2.195, 20.027], [8.936, 3.977, 20.366], [9.096, 9.062, 23.743], [-0.156, 7.472, 24.047], [4.194, 7.715, 19.286], [2.264, 5.834, 22.231], [5.805, 2.924, 18.103], [5.251, 2.773, 24.846], [4.573, 5.8, 20.07], [0.912, 11.137, 20.485], [8.121, 3.992, 24.547], [6.4, 7.361, 22.648], [-0.337, 5.626, 19.972], [7.509, 1.902, 23.117], [0.138, 3.293, 15.684], [3.793, 5.97, 23.74], [7.074, 7.465, 18.64], [9.908, 10.477, 18.249], [1.735, 9.24, 19.138], [1.455, 10.847, 16.611], [2.95, 4.047, 23.909], [3.369, 2.334, 18.422], [2.515, 5.943, 19.191], [0.923, 4.016, 20.429], [5.022, 7.799, 24.022], [2.204, 2.178, 22.317], [1.157, 7.496, 22.477], [7.495, 4.079, 18.953], [4.913, 9.313, 21.869], [5.482, 5.325, 24.526], [3.538, 4.018, 20.279], [2.131, 11.208, 18.673], [8.9, 10.934, 20.548], [-0.18, 9.362, 19.962], [6.311, 3.84, 23.607], [1.981, 1.148, 15.026], [6.811, 1.016, 14.267], [6.387, 7.279, 20.489], [8.575, 7.958, 11.872], [3.403, 4.669, 17.089], [9.918, 4.851, 16.326], [8.319, 2.211, 18.75], [8.327, 1.625, 15.283], [6.18, 11.218, 20.278], [5.167, 10.578, 16.126], [0.846, 2.329, 18.547], [2.665, 8.14, 14.498], [3.576, 1.913, 15.538], [0.853, 8.364, 14.606], [3.124, 10.008, 14.658], [9.872, 9.082, 16.376], [0.49, 7.514, 17.5], [3.822, 10.138, 17.934], [7.612, 10.987, 16.681], [5.169, 4.301, 16.708], [5.383, 5.976, 15.41], [6.67, 7.204, 14.875], [8.199, 4.292, 16.879]]}, "run_times": ["melt and quench of 2 cells with the learned potential PET-MAD, 64 runs (167 atoms): 2,096 to 5,328 s each on 4 vCPUs (AMD EPYC, Intel Xeon).", "r²SCAN relaxation, 128 runs (167 atoms): 142 to 1,165 s each on 16 vCPUs (AMD EPYC, Intel Xeon).", "HSE06 single point, 4 runs (167 atoms): 651 to 1,505 s each on 16 vCPUs (AMD EPYC, Intel Xeon)."]}